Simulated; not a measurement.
{"formula": "C7H4BClF3KO", "space_group": "P2_1/c", "property": "orbital make-up of the electronic states", "method": {"name": "r²SCAN+rVV10, with Löwdin's projections of the states", "program": "our DFT code", "known_error": "In our tests on 61 crystals, our DFT code and VASP agreed within 0.05 eV on a centre and 1 point on a share nine times in ten, but another choice of orbitals often changes a share by 10 to 60% of itself, and typically moves a centre by 0.1 eV, or by 0.3 for an early metal's d and 0.7 for a metal's p."}, "notes": ["Our DFT code projects the states on free atoms' orbitals, made orthogonal by Löwdin's method, and our own script averages over energy, so counts and shares are approximate.", "A shell's centre is the mean energy of the middle 80% of its filled states, over all its element's atoms, and its marks are the means around their 10% and 90% points. Its count includes its share of the bonds, so a formally empty shell has one too.", "What a shell has below the lowest energy that is counted, as in the 2s bands of N, O and F, is left out, so its count can be short.", "Energies are from the valence-band top, and states are counted down to −12 eV, or −17 for K 3p. A shell may have gaps between its marks, so its centre is a mean and needn't be a level. Weight in a distant band can pull a mark far out, and the centre too.", "The shares of the highest filled and the lowest empty state are means over any states that are degenerate with them. Those within 0.3 eV can differ, since a flatter band nearby can outweigh that state.", "The rest of the states lies in shells that aren't named, such as most elements' outer s, or in no orbital, as between the atoms. Most metals' empty p shells aren't projected on, so their neighbours' counts and shares take in part of that weight.", "The remaining notes are on the crystal's structure and ground state.", "The gap in r²SCAN+rVV10 is typically 20 to 30% too narrow, by our tests."], "values": {"filled_shells": {"K 3p": {"electrons_per_atom": 6.0, "centre_eV": -12.2, "lower_mark_eV": -12.4, "upper_mark_eV": -12.0}, "H 1s": {"electrons_per_atom": 0.7, "centre_eV": -5.77, "lower_mark_eV": -9.9, "upper_mark_eV": -3.1}, "B 2p": {"electrons_per_atom": 1.1, "centre_eV": -6.98, "lower_mark_eV": -9.1, "upper_mark_eV": -1.9}, "C 2p": {"electrons_per_atom": 2.7, "centre_eV": -4.75, "lower_mark_eV": -9.5, "upper_mark_eV": -0.9}, "O 2p": {"electrons_per_atom": 4.6, "centre_eV": -3.32, "lower_mark_eV": -6.5, "upper_mark_eV": 0.0}, "Cl 3p": {"electrons_per_atom": 5.1, "centre_eV": -3.13, "lower_mark_eV": -6.5, "upper_mark_eV": -1.3}, "F 2p": {"electrons_per_atom": 5.5, "centre_eV": -5.4, "lower_mark_eV": -8.0, "upper_mark_eV": -3.9}}, "shares_within_0.3_eV_of_the_valence_band_top_percent": {"O 2p": 60, "C 2p": 19, "B 2p": 6, "F 2p": 5, "H 1s": 1, "the rest": 9}, "shares_within_0.3_eV_of_the_conduction_band_bottom_percent": {"C 2p": 70, "O 2p": 20, "Cl 3p": 2, "B 2p": 2, "F 2p": 1, "the rest": 4}, "shares_of_the_highest_filled_state_percent": {"O 2p": 60, "C 2p": 19, "B 2p": 6, "F 2p": 6, "the rest": 9}, "shares_of_the_lowest_empty_state_percent": {"C 2p": 68, "O 2p": 23, "Cl 3p": 2, "B 2p": 1, "F 2p": 1, "the rest": 4}}, "structure": {"cell": {"a": 17.894, "b": 6.761, "c": 7.215, "beta": 91.38}, "sites": [["K", "4e", 0.0675, 0.1152, 0.3581], ["H", "4e", 0.1937, 0.1809, 0.7345], ["H", "4e", 0.3042, 0.105, 0.2372], ["H", "4e", 0.3255, 0.6981, 0.9477], ["H", "4e", 0.4382, 0.5864, 0.4492], ["B", "4e", 0.1019, 0.5943, 0.3718], ["C", "4e", 0.1837, 0.6999, 0.3555], ["C", "4e", 0.2466, 0.1215, 0.7844], ["C", "4e", 0.2516, 0.575, 0.344], ["C", "4e", 0.309, 0.2573, 0.2821], ["C", "4e", 0.3215, 0.6499, 0.4003], ["C", "4e", 0.3772, 0.1656, 0.8432], ["C", "4e", 0.3844, 0.5303, 0.4013], ["O", "4e", 0.1897, 0.6185, 0.8665], ["Cl", "4e", 0.4544, 0.1793, 0.3522], ["F", "4e", 0.045, 0.7343, 0.4037], ["F", "4e", 0.0789, 0.0138, 0.71], ["F", "4e", 0.103, 0.043, 1.02]], "relaxed_in": "r²SCAN+rVV10", "starting_structure": "a measured one from the Crystallography Open Database"}, "ground_state": {"method": "r²SCAN+rVV10", "program": "our DFT code", "energy_above_hull_meV_per_atom": 260, "magnetic_order": "none"}, "notes_on_the_results": {"notes": ["The highest energy at which K 3p holds most of the states is −12.09 eV, and the next band begins 1.15 eV above that."]}, "run_times": {"this_property": ["Our DFT code, r²SCAN+rVV10 single point with density of states (72 atoms, 48 k-points, 256-point k-mesh for the density of states): 4.5 min on 16 vCPUs (AMD EPYC)."]}}